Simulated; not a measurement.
{"formula": "CuF2", "space_group": "Pbca", "property": "magnetic ground state among collinear orders", "method": {"name": "r²SCAN+U (U = 3 eV on Cu)", "program": "dft", "known_error": "It can choose the wrong order, or give one to a crystal that really has none, and on three antiferromagnets of divalent Cu in our tests, r²SCAN with a U made the strongest coupling 1.3 to 1.9 times the measured one. Its competing phases and elements may have used any of our builds. Put on one zero, their energies agreed within 0.13 meV per atom in nine of ten, but about one magnetic run in fifty ended in another state."}, "notes": ["The moments are spins alone, and a site's is that within a sphere whose radius is about 0.4 of its atom's shortest bond.", "In our tests on five chlorides and bromides, the gap in r²SCAN with a U was up to 1.5 eV too narrow. We have tested no fluoride, whose gap may be several eV too narrow."], "caution": "Some of these results are doubtful; see the notes after them.", "structure": {"cell": {"a": 4.697, "b": 5.061, "c": 5.469}, "sites": [["Cu", "4a", 0, 0, 0], ["F", "8c", 0.1734, 0.185, 0.3773]], "relaxed_in": "r²SCAN+U (U = 3 eV on Cu)", "starting_structure": "a calculated one from the Alexandria database"}, "values": {"magnetic_order": "antiferromagnetic", "kind_of_order_is_decided_in_this_method": true, "net_moment_μB_per_formula_unit": 0.0, "site_moments_μB": {"Cu": [0.8, -0.8]}, "list_of_orders": [{"order": "the ground state's order (spins opposed in all of the Cu–Cu pairs at 3.44 Å, all at 3.60 Å and none at 3.72 Å)", "energy_meV_per_magnetic_atom": -14.6}, {"order": "spins opposed in all of the Cu–Cu pairs at 3.44 Å, half at 3.60 Å and half at 3.72 Å", "energy_meV_per_magnetic_atom": -14.2}, {"order": "spins opposed in all of the Cu–Cu pairs at 3.44 Å, none at 3.60 Å and all at 3.72 Å", "energy_meV_per_magnetic_atom": -13.7}, {"order": "spins opposed in half of the Cu–Cu pairs at 3.44 Å, half at 3.60 Å and none at 3.72 Å", "energy_meV_per_magnetic_atom": -7.2}, {"order": "parallel spins", "energy_meV_per_magnetic_atom": 0}]}, "ground_state": {"method": "r²SCAN+U", "program": "dft", "energy_above_hull_meV_per_atom": 15}, "notes_on_the_results": {"notes": ["By their coarse meshes of k-points, the list's energies can be several meV off.", "The crystal lies 15 meV per atom above another structure of this formula, a measured one (COD 1533167) in space group P2_1/c.", "Spins are opposed in all of the Cu–Cu pairs at 3.45 Å and in all at 3.60 Å. The spins form alternating (100) layers, 2.3 Å apart.", "This is the lowest state found from 16 collinear starts. The list's distances and energies, per Cu, are from rougher runs with fewer k-points, on the structure relaxed from parallel spins. With the two compared states relaxed and with the full k-points, this state lies 15.5 meV per Cu below parallel spins. The list leaves out further states, from −7.1 up.", "The electrons with a U may settle in several states, and this is the lowest that a search found in this cell."]}}